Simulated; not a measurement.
{"formula": "Pd6AuZn", "space_group": "C2/m", "property": "electric field gradients and quadrupole couplings", "method": {"name": "r²SCAN", "program": "our DFT code", "known_error": "These runs use's own PAW data, which differ from the ground state's."}, "notes": ["The gradients are for atoms at rest. Vzz is the tensor's principal value of largest size. A coupling is the size of eQVzz/h, for the isotope's tabulated quadrupole moment Q (Stone, IAEA, INDC(NDS)-0833, 2021). A site's number counts its element's sites in the structure's order.", "Spin–orbit coupling is left out, which can move the gradients at and beside Au. In our tests it moved some heavy elements' by next to nothing, and Bi's in Bi₂Se₃ by over half."], "caution": "Some of these results are doubtful; see the notes after them.", "structure": {"cell": {"a": 8.877, "b": 3.881, "c": 7.764, "beta": 115.89}, "sites": [["Pd", "4i", 0.2474, 0, 0.8685], ["Pd", "4i", 0.2495, 0, 0.3786], ["Pd", "4i", 0.4991, 0, 0.2598], ["Au", "2a", 0, 0, 0], ["Zn", "2c", 0, 0, 0.5]], "relaxed_in": "r²SCAN", "starting_structure": "a calculated one from the Alexandria database"}, "values": {"sites": {"Pd1": {"Vzz_1e21_V_per_m2": -3.05, "asymmetry": 0.4, "isotope": "105Pd", "quadrupole_coupling_size_MHz": 48.6, "highest_NQR_line_MHz": 14.2}, "Pd2": {"Vzz_1e21_V_per_m2": -2.6, "asymmetry": 0.54, "isotope": "105Pd", "quadrupole_coupling_size_MHz": 41.5, "highest_NQR_line_MHz": 11.8}, "Pd3": {"Vzz_1e21_V_per_m2": -1.77, "asymmetry": 0.15, "isotope": "105Pd", "quadrupole_coupling_size_MHz": 28.2, "highest_NQR_line_MHz": 8.44}, "Au": {"Vzz_1e21_V_per_m2": -1.54, "asymmetry": 0.61, "Vzz_axis": "at 41° to its shortest bond (to Pd)", "isotope": "197Au", "quadrupole_coupling_size_MHz": 20.4, "highest_NQR_line_MHz": 10.8}, "Zn": {"Vzz_1e21_V_per_m2": 0.77, "asymmetry": 0.09, "isotope": "67Zn", "quadrupole_coupling_size_MHz": 2.28, "highest_NQR_line_MHz": 0.683}}}, "ground_state": {"method": "r²SCAN", "program": "our DFT code", "energy_above_hull_meV_per_atom": 2, "magnetic_order": "none"}, "notes_on_the_results": {"notes": ["At Au, a coarser mesh of k-points changes the gradient by 8%.", "By Löwdin's projections in our DFT code, Au's d orbitals hold 9.72 electrons, and dxy + dx²−y² − (dxz + dyz)/2 − dz² is 0.00, with z along the axis of Vzz. These counts move charge from anions to cations, so they compare only between sites with like neighbours, and to about 0.03 electron. A positive imbalance makes Vzz more positive, but uneven p orbitals, which aren't counted, often outweigh it.", "The gradient at Pd1, Pd2 and Pd3 is what is left of large parts that cancel. In our repeats of gradients over 0.3 × 10²¹ V/m² that passed our other checks, our DFT code's and VASP's sizes differed by over a quarter at 3 of 36 sites of Pd.", "The gradient at Au is less sure than the known error says. Those of linear gold(I) were 11 to 38% too small, and those of square-planar gold(III) up to 1.9 mm/s off, most of all where the measured one is near zero.", "At Pd1, Pd2, Pd3 and Zn, a coarser mesh of k-points may change the gradient by up to a quarter, or by 0.04 × 10²¹ V/m² where it is small."]}, "run_times": {"this_property": ["Our DFT code, r²SCAN single point with electric field gradients (8 atoms, 3,630 k-points): 52 s on 16 vCPUs (Intel Xeon).", "Our DFT code, r²SCAN single point with electric field gradients on a coarser k-mesh as a check (8 atoms, 1,701 k-points): 2.7 min on 4 vCPUs (Intel Xeon).", "Our DFT code, r²SCAN single point (8 atoms, 810 k-points): 23 s on 16 vCPUs (AMD EPYC).", "Together these used 31 vCPU-minutes."]}}